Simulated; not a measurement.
{"property": "adsorption energy", "adsorbate": "SiMe3(NEt2)", "adsorbate_name": "(diethylamino)trimethylsilane", "adsorbate_formula": "C7H19NSi", "surface": "TiN(111), with a full layer of O in the places of the next N", "series": ["Adsorption of trimethylsilyl compounds, Me3SiX, on TiN(111), with a full layer of O in the places of the next N, changing the group X", "Adsorption of SiMe3(NEt2) on TiN(111), changing how the surface is ended"], "definition": "The energy of the slab with one adsorbate, less those of the relaxed clean slab and the free adsorbate, so that a negative one means binding. It has no zero-point, thermal or spin–orbit term.", "method": "Plane-wave PAW DFT, with a dipole correction and Gaussian smearing of 0.2 eV, extrapolated to none. r²SCAN+rVV10 relaxed the slabs at a cutoff of 570 eV with a shifted 2×2 mesh, and their energies are single points with a shifted 3×3 mesh. rev-vdW-DF2 and vdW-DF2 each relaxed the lowest structure and its references again, with no search of its own (so a looser form may be lower in it) and with the slab scaled to its own lattice, at 510 eV (570 for vdW-DF2). The free adsorbate is in a box, at Γ with 0.01 eV of smearing, relaxed from a conformer that the learned potential OrbMol chose. The DFT code's cutoffs are the middle of a smooth edge, and its single points have its search for lower electronic states. The slab's runs have no spin.", "slab": "The slab was cut from the bulk crystal, with 7 atomic layers, of which 4 are Ti. The lowest 3 are held at the bulk's places. A held layer of O covers its back. Its cell has 48 Ti, 36 N and 24 O, and one adsorbate on one side, which is 1.08 per nm².", "search": "The learned potential PET-MAD with D3 and another learned potential proposed poses from 240 starts and 48 further moves. DFT took a few steps in 10 trials, and went on to relax 5. The search was for the whole molecule, and didn't look for its reactions, whose products may lie much lower. Starts were put in contact, so a barrier may lie between the gas and a structure here.", "known_errors": "This sort of face wasn't checked against measurements. On others r²SCAN+rVV10 mostly bound small adsorbates too strongly, with mean errors of 23% for atoms, radicals and CO on bare metals, 31% for other molecules there and 41% on bare conducting compounds. Against the RPA on its own structures, on Cu, Ru, Mo and TiN, r²SCAN+rVV10 bound molecules more strongly by 0.42 eV on average (44%, in 38 cases), and atoms and radicals by 0.45 eV (12%, in 17). rev-vdW-DF2 did so by 21% and 13%. In 70 random cases, two searches that were at least as thorough as this one differed by over 0.05 eV in five (by up to 1.2 eV, or about 50%), and in a sixth only one of them found a minimum with the molecule whole. So a lower structure is missed in a few per cent or more. In 25 cases, 1.3 to 2 times the area moved the energy by 0.02 eV on average (1%), and 0.19 at most. On ten metallic faces two more held layers moved CO's and O's energies by 0.06 eV on average (2%), and by 0.13 at most.", "notes": ["The full, ordered layer is an idealised ending."], "adsorption_energy_eV": {"r²SCAN+rVV10": -1.23, "rev-vdW-DF2": -1.07, "vdW-DF2": -1.59}, "agreement": "The 3 functionals agree on the sign. They span 0.52 eV, or 42% of r²SCAN+rVV10's value.", "in_r²SCAN+rVV10": {"geometry": {"about": "A bond here is a distance within 0.4 Å of the sum of two covalent radii, or 0.3 Å with H.", "binding": "Its N is bonded to 1 Ti of the surface. Within the slab 3 Ti–N bonds opened.", "bonds_to_the_surface": {"adsorbate N (which had bonds to 2 C and 1 Si) to surface Ti (which had 3 N and 3 O among its neighbours)": {"ang": [2.15], "bond_index_ICOBI": [0.49]}}, "height_of_its_lowest_N_over_the_outermost_O_ang": 2.68, "its_most_changed_bonds_free_and_adsorbed_ang": {"Si–N": [[1.728, 1.842]], "C–N": [[1.454, 1.515], [1.457, 1.506]], "Si–C": [[1.872, 1.857], [1.868, 1.859], [1.877, 1.872]]}, "angles_free_and_adsorbed_deg": {"at its bonded N": [[114.7, 119.6, 123.7], [108.6, 113.0, 114.4]]}, "largest_move_in_the_slab_but_for_H_ang": {"Ti": 1.53}, "shortest_distance_to_its_periodic_images_ang": 3.92}, "parts_of_the_energy_eV": {"straining_the_slab": 1.49, "straining_the_adsorbate": 0.37, "between_its_periodic_images_without_the_slab": -0.02, "joining_the_two_in_those_shapes": -3.07}, "rVV10's_term_within_the_whole_eV": -0.57, "bader_charges_e": {"net_on_the_adsorbate's_atoms": 0.19, "at_its_closest_bonds_before_and_after": {"adsorbate N (which had bonds to 2 C and 1 Si)": [-1.53, -1.46], "surface Ti (which had 3 N and 3 O among its neighbours)": [2.09, 2.17]}}, "dipole_of_the_free_adsorbate_debye": 0.35, "work_function_clean_and_covered_eV": [5.64, 2.96], "d_band_centre_of_the_clean_site_from_the_fermi_level_eV": {"Ti": 0.69}, "other_relaxed_structures": [{"binding": "Its N is bonded to 1 Ti of the surface. Within the slab 3 Ti–N bonds opened.", "closest_bonds": ["adsorbate N (which had bonds to 2 C and 1 Si) to surface Ti (which had 3 N and 3 O among its neighbours), 2.14 Å"], "energy_from_the_same_zero_eV": -1.2}, {"binding": "Its N is bonded to 1 Ti of the surface. Within the slab 3 Ti–N bonds opened.", "closest_bonds": ["adsorbate N (which had bonds to 2 C and 1 Si) to surface Ti (which had 3 N and 3 O among its neighbours), 2.15 Å"], "energy_from_the_same_zero_eV": -1.17}, {"binding": "No atom of it is within bonding distance of the surface, and it has no ordinary hydrogen bond.", "energy_from_the_same_zero_eV": -0.71}], "structure": {"about": "In Å, from the slab's nearest atom, with z along the outward normal.", "cell_ang": [[10.347, 0.0, 0.0], [-5.174, 8.961, 0.0], [0.0, 0.0, 30.0]], "adsorbate": ["Si 0.53 1.31 3.01", "C 0.64 0.85 4.82", "H 1.32 0.01 5.00", "H -0.32 0.61 5.28", "H 1.05 1.71 5.36", "C 2.23 1.58 2.33", "H 2.80 0.68 2.12", "H 2.20 2.17 1.41", "H 2.79 2.16 3.07", "C -0.48 2.84 2.75", "H -0.63 3.06 1.69", "H 0.08 3.69 3.17", "H -1.46 2.83 3.23", "C 1.52 -1.79 2.49", "C 0.05 -1.44 2.60", "N -0.32 -0.07 2.12", "C -1.83 0.06 2.13", "C -2.51 -0.02 3.49", "H 1.64 -2.85 2.73", "H 1.91 -1.66 1.48", "H 2.14 -1.22 3.18", "H -0.55 -2.15 2.01", "H -0.27 -1.54 3.64", "H -2.09 1.01 1.66", "H -2.22 -0.73 1.50", "H -2.31 -0.95 4.01", "H -2.24 0.81 4.14", "H -3.59 0.03 3.32"], "nearest_atoms_of_the_slab": ["Ti 0.00 0.00 0.00", "O 1.73 3.00 -0.60", "O 1.73 -2.99 -0.59", "O -0.86 1.52 -0.46", "O -0.87 -1.52 -0.46", "O -3.45 0.00 -0.59", "O 1.75 0.00 -0.45", "O -0.86 4.48 -0.60", "O 4.32 1.50 -0.60", "Ti 2.56 1.50 -1.63", "Ti 2.56 -1.49 -1.63", "O 4.32 -1.49 -0.60", "Ti -2.57 -1.46 -1.64", "O -3.44 2.99 -0.60", "O -3.45 -3.00 -0.60", "Ti -2.56 1.47 -1.63", "Ti 0.03 2.97 -1.64", "O -0.87 -4.49 -0.60", "Ti 2.60 4.49 -1.47", "Ti 0.03 -2.96 -1.63", "N 0.89 1.53 -2.82", "N -1.77 0.00 -2.82", "N 0.89 -1.54 -2.82"]}}, "as_the_other_functionals_relaxed_it": {"rev-vdW-DF2": {"lattice_longer_by_percent": 0.1, "bond_from_its_N_to_Ti_ang": 2.16}, "vdW-DF2": {"lattice_longer_by_percent": 2.5, "bond_from_its_N_to_Ti_ang": 2.21}}, "orbital_levels_from_the_vacuum_eV": {"about": "An empty level within 1.2 eV of the vacuum is left out.", "r²SCAN+rVV10": {"free_adsorbate": {"highest_filled": -4.85}}}, "runs_below": "They are those on the slab with its adsorbate, and any that ran out of memory. The references' had like inputs, and are left out with their warnings. The first steps were stopped after six on purpose, which the DFT code can call a failure.", "run_times": ["relaxations with a learned potential, and not DFT (136 atoms): 54 s on one shared H100.", "search for poses with the learned potential PET-MAD-S 1.6.0 and D3 (136 atoms): 961 s on 16 vCPUs (Intel Xeon).", "r²SCAN+rVV10 first steps from several poses in the DFT code, 3 runs (136 atoms): 905 to 3,151 s each on 8 vCPUs (AMD EPYC, Intel Xeon).", "r²SCAN+rVV10 relaxation, 4 runs (136 atoms): 185 to 670 s each on 8 vCPUs (AMD EPYC, Intel Xeon).", "run in the DFT code that needed more memory, 2 runs: 558 to 619 s each on 8 vCPUs (AMD EPYC).", "r²SCAN+rVV10 single point (136 atoms): 1,070 s on 16 vCPUs (Intel Xeon).", "r²SCAN+rVV10 single point, 4 runs (136 atoms): 507 to 1,088 s each on 8 vCPUs (AMD EPYC, Intel Xeon).", "rev-vdW-DF2 relaxation (136 atoms): 249 s on 8 vCPUs (AMD EPYC).", "rev-vdW-DF2 single point (136 atoms): 138 s on 8 vCPUs (AMD EPYC).", "vdW-DF2 relaxation (136 atoms): 1,753 s on 8 vCPUs (Intel Xeon).", "vdW-DF2 single point (136 atoms): 165 s on 8 vCPUs (AMD EPYC)."]}